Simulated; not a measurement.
{"formula": "EuCu2Ge2", "space_group": "I4/mmm", "property": "magnetic moments under pressure", "method": {"name": "r²SCAN, from cells of slightly less and more volume with the shape and atoms relaxed, at 0 K", "program": "dft", "known_error": "In our tests of r²SCAN on three strongly magnetic metals, the net moment's fall with pressure was within 12% of the measured one in two of them, but three times too small in YFe₂, and in 29 crystals whose d ln m/d ln V was 1 or more, another meta-GGA found no magnetic order in half, and typically differed by a factor of two in the rest."}, "notes": ["The remaining notes are on the crystal's structure and ground state.", "r²SCAN puts Eu's filled 4f levels too high, which narrows the gap of a compound of divalent Eu or closes it, and its volume can be 5% too small. It also binds trivalent Eu too weakly, by about 0.6 eV for each Eu atom beyond its usual error, in our test against measurement.", "r²SCAN can choose the wrong magnetic order in a metal."], "values": {"log_moment_slope_with_log_volume": 0.05, "hydrostatic_bulk_modulus_GPa": 89.2}, "structure": {"cell": {"a": 4.171, "c": 10.149}, "sites": [["Eu", "2a", 0, 0, 0], ["Cu", "4d", 0, 0.5, 0.25], ["Ge", "4e", 0, 0, 0.3758]], "relaxed_in": "r²SCAN", "starting_structure": "a calculated one from the Materials Project"}, "ground_state": {"method": "r²SCAN", "program": "dft", "energy_above_hull_meV_per_atom": 0, "magnetic_order": "antiferromagnetic"}, "notes_on_the_results": {"notes": ["With 2% less and more volume (steps of 0.02 in ln V), and the shape and atoms relaxed, in the same magnetic order, the pressure changes by +1.87 and −1.70 GPa, which is a bulk modulus of 89.2 GPa. Each 1% of volume changes a by 0.35% and c by 0.30%.", "The integral of the spin density's size, which is 1.40 μB per atom, changes by −0.09% when squeezed and by +0.09% when stretched, so d ln m/d ln V is 0.05."]}, "run_times": {"this_property": ["r²SCAN relaxation in a fixed cell, 7 runs (10 atoms, 480 k-points, spin-polarised): from 30 s (2 steps) to 64 s (4 steps) on 16 vCPUs (AMD EPYC), summing to 5.2 min."]}}